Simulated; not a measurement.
{"formula": "KSi2BO6", "space_group": "P2_12_12_1", "property": "infrared spectrum", "method": {"name": "r²SCAN, from the harmonic vibrations at Γ and the Born charges", "program": "dft", "known_error": "In our tests of r²SCAN on 200 measured infrared and Raman lines of 41 crystals, half of the frequencies were within 1.6% and nine in ten within 7%, soft ones worst, but no intensity was compared with a measurement."}, "notes": ["By symmetry, the optical modes are 30A, seen in Raman spectra alone; and 29B1 + 29B2 + 29B3, seen in both Raman and infrared spectra.", "Only a few kinds of bond are examined in naming a mode's motion, so it may also stretch others.", "The lines are at their harmonic, transverse frequencies. Stability away from Γ wasn't calculated. Intensities are areas, averaged over directions and for a mole of the formula as it's written. A relative one has the largest as 100, and is null where symmetry forbids the line. Brackets give the direction of the field that is absorbed. Only the main shares of the kinetic energy are given.", "The remaining notes are on the crystal's structure and ground state.", "The gap in r²SCAN is typically 20 to 30% too narrow, by our tests."], "caution": "Some of these results are doubtful; see the notes after them.", "structure": {"cell": {"a": 4.705, "b": 9.96, "c": 10.445}, "sites": [["K", "4a", 0.2004, 0.0332, 0.3112], ["Si", "4a", 0.2134, 0.3915, 0.4349], ["Si", "4a", 0.2339, 0.3016, 0.9244], ["B", "4a", 0.2101, 0.2315, 0.6572], ["O", "4a", 0.0136, 0.3043, 0.3408], ["O", "4a", 0.0245, 0.8046, 0.472], ["O", "4a", 0.0454, 0.12, 0.6035], ["O", "4a", 0.1117, 0.255, 0.7891], ["O", "4a", 0.1234, 0.5502, 0.4197], ["O", "4a", 0.1663, 0.357, 0.5851]], "relaxed_in": "r²SCAN", "starting_structure": "a measured one from the Crystallography Open Database"}, "values": {"infrared_active_lines": 87, "strongest_line_cm-1": 1007, "its_intensity_km_per_mol": 1143, "total_intensity_km_per_mol": 7933, "highest_polar_longitudinal_frequency_cm-1": 1175, "lines": [{"frequency_cm-1": 81, "symmetry": "B3 (∥ a)", "relative_intensity": 0, "raman_active": true, "kinetic_energy": "O 68%, K 16%"}, {"frequency_cm-1": 84, "symmetry": "A", "relative_intensity": null, "raman_active": true, "kinetic_energy": "K 68%, O 22%"}, {"frequency_cm-1": 89, "symmetry": "B1 (∥ c)", "relative_intensity": 0, "raman_active": true, "kinetic_energy": "K 42%, O 38%, Si 19%"}, {"frequency_cm-1": 91, "symmetry": "B2 (∥ b)", "relative_intensity": 0, "raman_active": true, "kinetic_energy": "K 78%"}, {"frequency_cm-1": 92, "symmetry": "A", "relative_intensity": null, "raman_active": true, "kinetic_energy": "O 43%, K 33%, Si 21%"}, {"frequency_cm-1": 96, "symmetry": "B2 (∥ b)", "relative_intensity": 0, "raman_active": true, "kinetic_energy": "O 59%, K 20%, Si 17%"}, {"frequency_cm-1": 98, "symmetry": "A", "relative_intensity": null, "raman_active": true, "kinetic_energy": "O 42%, K 40%, Si 17%"}, {"frequency_cm-1": 100, "symmetry": "B1 (∥ c)", "relative_intensity": 1, "raman_active": true, "kinetic_energy": "K 66%, O 25%"}, {"frequency_cm-1": 106, "symmetry": "B3 (∥ a)", "relative_intensity": 2, "raman_active": true, "kinetic_energy": "K 64%, O 27%"}, {"frequency_cm-1": 107, "symmetry": "A", "relative_intensity": null, "raman_active": true, "kinetic_energy": "O 64%, K 28%"}, {"frequency_cm-1": 111, "symmetry": "B3 (∥ a)", "relative_intensity": 0, "raman_active": true, "kinetic_energy": "O 44%, K 40%"}, {"frequency_cm-1": 117, "symmetry": "B2 (∥ b)", "relative_intensity": 0, "raman_active": true, "kinetic_energy": "K 69%, O 21%"}, {"frequency_cm-1": 124, "symmetry": "B1 (∥ c)", "relative_intensity": 1, "raman_active": true, "kinetic_energy": "K 68%, O 23%"}, {"frequency_cm-1": 125, "symmetry": "A", "relative_intensity": null, "raman_active": true, "kinetic_energy": "K 69%, O 21%"}, {"frequency_cm-1": 134, "symmetry": "B3 (∥ a)", "relative_intensity": 1, "raman_active": true, "kinetic_energy": "K 48%, O 43%"}, {"frequency_cm-1": 139, "symmetry": "B2 (∥ b)", "relative_intensity": 0, "raman_active": true, "kinetic_energy": "O 59%, K 26%"}, {"frequency_cm-1": 142, "symmetry": "B1 (∥ c)", "relative_intensity": 1, "raman_active": true, "kinetic_energy": "K 56%, O 40%"}, {"frequency_cm-1": 149, "symmetry": "B2 (∥ b)", "relative_intensity": 4, "raman_active": true, "kinetic_energy": "K 61%, O 32%"}, {"frequency_cm-1": 153, "symmetry": "B3 (∥ a)", "relative_intensity": 0, "raman_active": true, "kinetic_energy": "K 59%, O 35%"}, {"frequency_cm-1": 155, "symmetry": "B1 (∥ c)", "relative_intensity": 1, "raman_active": true, "kinetic_energy": "O 49%, K 41%"}, {"frequency_cm-1": 162, "symmetry": "A", "relative_intensity": null, "raman_active": true, "kinetic_energy": "K 53%, O 34%"}, {"frequency_cm-1": 170, "symmetry": "B2 (∥ b)", "relative_intensity": 0, "raman_active": true, "kinetic_energy": "O 70%, K 20%"}, {"frequency_cm-1": 172, "symmetry": "B3 (∥ a)", "relative_intensity": 0, "raman_active": true, "kinetic_energy": "K 49%, O 42%"}, {"frequency_cm-1": 190, "symmetry": "A", "relative_intensity": null, "raman_active": true, "kinetic_energy": "O 68%, Si 22%"}, {"frequency_cm-1": 201, "symmetry": "B2 (∥ b)", "relative_intensity": 0, "raman_active": true, "kinetic_energy": "O 62%, Si 28%"}, {"frequency_cm-1": 204, "symmetry": "B1 (∥ c)", "relative_intensity": 0, "raman_active": true, "kinetic_energy": "O 64%, Si 23%"}, {"frequency_cm-1": 219, "symmetry": "B1 (∥ c)", "relative_intensity": 0, "raman_active": true, "kinetic_energy": "O 78%, Si 16%"}, {"frequency_cm-1": 225, "symmetry": "A", "relative_intensity": null, "raman_active": true, "kinetic_energy": "O 79%"}, {"frequency_cm-1": 254, "symmetry": "A", "relative_intensity": null, "raman_active": true, "kinetic_energy": "O 83%, Si 15%"}, {"frequency_cm-1": 260, "symmetry": "B3 (∥ a)", "relative_intensity": 0, "raman_active": true, "kinetic_energy": "O 69%, Si 29%"}, {"frequency_cm-1": 271, "symmetry": "B1 (∥ c)", "relative_intensity": 0, "raman_active": true, "kinetic_energy": "O 85%"}, {"frequency_cm-1": 277, "symmetry": "B3 (∥ a)", "relative_intensity": 2, "raman_active": true, "kinetic_energy": "O 80%, Si 18%"}, {"frequency_cm-1": 289, "symmetry": "B1 (∥ c)", "relative_intensity": 0, "raman_active": true, "kinetic_energy": "O 68%, Si 28%"}, {"frequency_cm-1": 290, "symmetry": "B2 (∥ b)", "relative_intensity": 0, "raman_active": true, "kinetic_energy": "O 79%, Si 17%"}, {"frequency_cm-1": 295, "symmetry": "A", "relative_intensity": null, "raman_active": true, "kinetic_energy": "O 81%, Si 17%"}, {"frequency_cm-1": 298, "symmetry": "B3 (∥ a)", "relative_intensity": 0, "raman_active": true, "kinetic_energy": "O 85%"}, {"frequency_cm-1": 308, "symmetry": "B2 (∥ b)", "relative_intensity": 0, "raman_active": true, "kinetic_energy": "O 73%, Si 23%"}, {"frequency_cm-1": 336, "symmetry": "A", "relative_intensity": null, "raman_active": true, "kinetic_energy": "O 69%, Si 25%"}, {"frequency_cm-1": 337, "symmetry": "B3 (∥ a)", "relative_intensity": 0, "raman_active": true, "kinetic_energy": "O 88%"}, {"frequency_cm-1": 349, "symmetry": "B1 (∥ c)", "relative_intensity": 0, "raman_active": true, "kinetic_energy": "O 88%"}, {"frequency_cm-1": 351, "symmetry": "A", "relative_intensity": null, "raman_active": true, "kinetic_energy": "O 93%"}, {"frequency_cm-1": 354, "symmetry": "B3 (∥ a)", "relative_intensity": 0, "raman_active": true, "kinetic_energy": "O 83%"}, {"frequency_cm-1": 367, "symmetry": "B2 (∥ b)", "relative_intensity": 0, "raman_active": true, "kinetic_energy": "O 86%"}, {"frequency_cm-1": 371, "symmetry": "B2 (∥ b)", "relative_intensity": 0, "raman_active": true, "kinetic_energy": "O 95%"}, {"frequency_cm-1": 384, "symmetry": "B1 (∥ c)", "relative_intensity": 3, "raman_active": true, "kinetic_energy": "O 90%"}, {"frequency_cm-1": 387, "symmetry": "B3 (∥ a)", "relative_intensity": 0, "raman_active": true, "kinetic_energy": "O 69%, Si 29%"}, {"frequency_cm-1": 393, "symmetry": "A", "relative_intensity": null, "raman_active": true, "kinetic_energy": "O 86%"}, {"frequency_cm-1": 394, "symmetry": "B1 (∥ c)", "relative_intensity": 0, "raman_active": true, "kinetic_energy": "O 91%"}, {"frequency_cm-1": 404, "symmetry": "B2 (∥ b)", "relative_intensity": 0, "raman_active": true, "kinetic_energy": "O 98%"}, {"frequency_cm-1": 424, "symmetry": "A", "relative_intensity": null, "raman_active": true, "kinetic_energy": "O 68%, Si 30%"}, {"frequency_cm-1": 435, "symmetry": "B3 (∥ a)", "relative_intensity": 1, "raman_active": true, "kinetic_energy": "O 67%, Si 29%"}, {"frequency_cm-1": 445, "symmetry": "B1 (∥ c)", "relative_intensity": 0, "raman_active": true, "kinetic_energy": "O 68%, Si 31%"}, {"frequency_cm-1": 447, "symmetry": "A", "relative_intensity": null, "raman_active": true, "kinetic_energy": "O 83%, Si 16%"}, {"frequency_cm-1": 448, "symmetry": "B2 (∥ b)", "relative_intensity": 22, "raman_active": true, "kinetic_energy": "O 64%, Si 36%"}, {"frequency_cm-1": 457, "symmetry": "B3 (∥ a)", "relative_intensity": 1, "raman_active": true, "kinetic_energy": "O 87%"}, {"frequency_cm-1": 457, "symmetry": "B2 (∥ b)", "relative_intensity": 2, "raman_active": true, "kinetic_energy": "O 89%"}, {"frequency_cm-1": 460, "symmetry": "B1 (∥ c)", "relative_intensity": 7, "raman_active": true, "kinetic_energy": "O 88%"}, {"frequency_cm-1": 467, "symmetry": "A", "relative_intensity": null, "raman_active": true, "kinetic_energy": "O 65%, Si 33%"}, {"frequency_cm-1": 480, "symmetry": "B3 (∥ a)", "relative_intensity": 2, "raman_active": true, "kinetic_energy": "O 62%, Si 35%"}, {"frequency_cm-1": 485, "symmetry": "B2 (∥ b)", "relative_intensity": 0, "raman_active": true, "kinetic_energy": "O 78%, Si 20%"}, {"frequency_cm-1": 498, "symmetry": "B1 (∥ c)", "relative_intensity": 3, "raman_active": true, "kinetic_energy": "O 75%, Si 23%"}, {"frequency_cm-1": 502, "symmetry": "B3 (∥ a)", "relative_intensity": 4, "raman_active": true, "kinetic_energy": "O 72%, Si 20%"}, {"frequency_cm-1": 524, "symmetry": "A", "relative_intensity": null, "raman_active": true, "kinetic_energy": "O 78%"}, {"frequency_cm-1": 527, "symmetry": "B1 (∥ c)", "relative_intensity": 16, "raman_active": true, "kinetic_energy": "O 70%, Si 24%"}, {"frequency_cm-1": 538, "symmetry": "B3 (∥ a)", "relative_intensity": 20, "raman_active": true, "kinetic_energy": "O 65%, Si 30%"}, {"frequency_cm-1": 543, "symmetry": "A", "relative_intensity": null, "raman_active": true, "kinetic_energy": "O 60%, Si 35%"}, {"frequency_cm-1": 546, "symmetry": "B2 (∥ b)", "relative_intensity": 3, "raman_active": true, "kinetic_energy": "O 64%, Si 30%"}, {"frequency_cm-1": 559, "symmetry": "B1 (∥ c)", "relative_intensity": 2, "raman_active": true, "kinetic_energy": "O 78%"}, {"frequency_cm-1": 563, "symmetry": "B2 (∥ b)", "relative_intensity": 3, "raman_active": true, "kinetic_energy": "O 79%, Si 16%"}, {"frequency_cm-1": 595, "symmetry": "B3 (∥ a)", "relative_intensity": 10, "raman_active": true, "kinetic_energy": "O 76%, Si 23%"}, {"frequency_cm-1": 597, "symmetry": "A", "relative_intensity": null, "raman_active": true, "kinetic_energy": "O 74%, Si 20%"}, {"frequency_cm-1": 621, "symmetry": "B3 (∥ a)", "relative_intensity": 4, "raman_active": true, "kinetic_energy": "O 75%, Si 19%"}, {"frequency_cm-1": 622, "symmetry": "A", "relative_intensity": null, "raman_active": true, "kinetic_energy": "O 67%, Si 32%"}, {"frequency_cm-1": 636, "symmetry": "B1 (∥ c)", "relative_intensity": 11, "raman_active": true, "kinetic_energy": "O 62%, Si 36%"}, {"frequency_cm-1": 639, "symmetry": "B2 (∥ b)", "relative_intensity": 0, "raman_active": true, "kinetic_energy": "O 69%, Si 27%"}, {"frequency_cm-1": 720, "symmetry": "B2 (∥ b)", "relative_intensity": 1, "raman_active": true, "kinetic_energy": "Si 57%, O 38%"}, {"frequency_cm-1": 725, "symmetry": "B1 (∥ c)", "relative_intensity": 0, "raman_active": true, "kinetic_energy": "Si 55%, O 42%"}, {"frequency_cm-1": 740, "symmetry": "A", "relative_intensity": null, "raman_active": true, "kinetic_energy": "Si 68%, O 30%"}, {"frequency_cm-1": 747, "symmetry": "B3 (∥ a)", "relative_intensity": 7, "raman_active": true, "kinetic_energy": "Si 71%, O 28%"}, {"frequency_cm-1": 799, "symmetry": "B2 (∥ b)", "relative_intensity": 13, "raman_active": true, "kinetic_energy": "Si 72%, O 24%"}, {"frequency_cm-1": 804, "symmetry": "B1 (∥ c)", "relative_intensity": 5, "raman_active": true, "kinetic_energy": "Si 71%, O 25%"}, {"frequency_cm-1": 851, "symmetry": "B2 (∥ b)", "relative_intensity": 12, "raman_active": true, "kinetic_energy": "O 48%, B 46%"}, {"frequency_cm-1": 861, "symmetry": "B1 (∥ c)", "relative_intensity": 0, "raman_active": true, "kinetic_energy": "O 50%, B 37%"}, {"frequency_cm-1": 885, "symmetry": "A", "relative_intensity": null, "raman_active": true, "kinetic_energy": "B 52%, O 25%, Si 23%"}, {"frequency_cm-1": 891, "symmetry": "B1 (∥ c)", "relative_intensity": 17, "raman_active": true, "kinetic_energy": "B 64%, O 18%, Si 18%", "motion": "stretches B–O"}, {"frequency_cm-1": 892, "symmetry": "B2 (∥ b)", "relative_intensity": 0, "raman_active": true, "kinetic_energy": "B 62%, Si 24%"}, {"frequency_cm-1": 901, "symmetry": "B3 (∥ a)", "relative_intensity": 22, "raman_active": true, "kinetic_energy": "B 53%, Si 25%, O 22%"}, {"frequency_cm-1": 914, "symmetry": "A", "relative_intensity": null, "raman_active": true, "kinetic_energy": "B 72%", "motion": "stretches B–O"}, {"frequency_cm-1": 914, "symmetry": "B3 (∥ a)", "relative_intensity": 14, "raman_active": true, "kinetic_energy": "B 67%, Si 17%, O 16%", "motion": "stretches B–O"}, {"frequency_cm-1": 926, "symmetry": "A", "relative_intensity": null, "raman_active": true, "kinetic_energy": "B 76%", "motion": "stretches B–O"}, {"frequency_cm-1": 927, "symmetry": "B1 (∥ c)", "relative_intensity": 3, "raman_active": true, "kinetic_energy": "B 72%, O 15%", "motion": "stretches B–O"}, {"frequency_cm-1": 931, "symmetry": "B2 (∥ b)", "relative_intensity": 0, "raman_active": true, "kinetic_energy": "B 70%, O 15%", "motion": "stretches B–O"}, {"frequency_cm-1": 943, "symmetry": "B3 (∥ a)", "relative_intensity": 0, "raman_active": true, "kinetic_energy": "B 76%, O 19%", "motion": "stretches B–O"}, {"frequency_cm-1": 965, "symmetry": "A", "relative_intensity": null, "raman_active": true, "kinetic_energy": "O 69%, Si 26%"}, {"frequency_cm-1": 974, "symmetry": "B3 (∥ a)", "relative_intensity": 2, "raman_active": true, "kinetic_energy": "O 67%, Si 32%"}, {"frequency_cm-1": 975, "symmetry": "B1 (∥ c)", "relative_intensity": 42, "raman_active": true, "kinetic_energy": "O 67%, Si 25%"}, {"frequency_cm-1": 975, "symmetry": "B2 (∥ b)", "relative_intensity": 32, "raman_active": true, "kinetic_energy": "O 68%, Si 25%"}, {"frequency_cm-1": 985, "symmetry": "A", "relative_intensity": null, "raman_active": true, "kinetic_energy": "O 70%, Si 24%"}, {"frequency_cm-1": 985, "symmetry": "B3 (∥ a)", "relative_intensity": 88, "raman_active": true, "kinetic_energy": "O 70%, Si 24%"}, {"frequency_cm-1": 991, "symmetry": "B2 (∥ b)", "relative_intensity": 52, "raman_active": true, "kinetic_energy": "O 71%, Si 20%"}, {"frequency_cm-1": 991, "symmetry": "B1 (∥ c)", "relative_intensity": 21, "raman_active": true, "kinetic_energy": "O 69%, Si 20%"}, {"frequency_cm-1": 998, "symmetry": "A", "relative_intensity": null, "raman_active": true, "kinetic_energy": "O 73%, Si 18%"}, {"frequency_cm-1": 1007, "symmetry": "B1 (∥ c)", "relative_intensity": 100, "raman_active": true, "kinetic_energy": "O 72%, Si 24%"}, {"frequency_cm-1": 1014, "symmetry": "B2 (∥ b)", "relative_intensity": 75, "raman_active": true, "kinetic_energy": "O 68%, Si 23%"}, {"frequency_cm-1": 1018, "symmetry": "A", "relative_intensity": null, "raman_active": true, "kinetic_energy": "O 77%, Si 23%"}, {"frequency_cm-1": 1018, "symmetry": "B3 (∥ a)", "relative_intensity": 52, "raman_active": true, "kinetic_energy": "O 77%, Si 23%"}, {"frequency_cm-1": 1077, "symmetry": "B3 (∥ a)", "relative_intensity": 0, "raman_active": true, "kinetic_energy": "O 81%"}, {"frequency_cm-1": 1092, "symmetry": "B1 (∥ c)", "relative_intensity": 0, "raman_active": true, "kinetic_energy": "O 83%"}, {"frequency_cm-1": 1096, "symmetry": "B2 (∥ b)", "relative_intensity": 0, "raman_active": true, "kinetic_energy": "O 83%"}, {"frequency_cm-1": 1105, "symmetry": "A", "relative_intensity": null, "raman_active": true, "kinetic_energy": "O 77%"}, {"frequency_cm-1": 1121, "symmetry": "B3 (∥ a)", "relative_intensity": 0, "raman_active": true, "kinetic_energy": "O 72%, Si 25%"}, {"frequency_cm-1": 1122, "symmetry": "B2 (∥ b)", "relative_intensity": 0, "raman_active": true, "kinetic_energy": "O 64%, B 24%", "motion": "stretches B–O"}, {"frequency_cm-1": 1149, "symmetry": "A", "relative_intensity": null, "raman_active": true, "kinetic_energy": "O 72%, Si 18%"}, {"frequency_cm-1": 1151, "symmetry": "B1 (∥ c)", "relative_intensity": 0, "raman_active": true, "kinetic_energy": "O 64%, Si 19%, B 17%"}, {"frequency_cm-1": 1155, "symmetry": "B3 (∥ a)", "relative_intensity": 0, "raman_active": true, "kinetic_energy": "O 65%, B 18%, Si 16%", "motion": "stretches B–O"}, {"frequency_cm-1": 1162, "symmetry": "B1 (∥ c)", "relative_intensity": 0, "raman_active": true, "kinetic_energy": "O 66%, Si 20%"}, {"frequency_cm-1": 1174, "symmetry": "B2 (∥ b)", "relative_intensity": 0, "raman_active": true, "kinetic_energy": "O 70%, Si 29%"}]}, "ground_state": {"method": "r²SCAN", "program": "dft", "energy_above_hull_meV_per_atom": 0, "magnetic_order": "none"}, "notes_on_the_results": {"notes": ["The second strongest line, at 985 cm⁻¹, is 88% as strong as the strongest, so a small error could make them change places.", "The Born charges, as means over directions and each element's atoms, are 1.20 for K, 3.24 for Si, 2.58 for B and −1.71 for O. A line's dipole needn't follow from the mean Born charges, since their principal values run from −2.88 to −1.10 for O."]}, "run_times": {"this_property": ["r²SCAN DFPT Γ-point phonons, permittivity and Born charges with their ground state (40 atoms, 24 k-points, further k-points of its own for the field's response): 3.1 min on 16 vCPUs (Intel Xeon)."]}}